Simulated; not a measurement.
{"formula": "PtInF6", "space_group": "C2/m", "property": "relaxed structure and formation energy", "method": {"name": "r²SCAN+rVV10", "program": "dft", "known_error": "On layered crystals in our tests, it missed measured formation enthalpies by 0.08 eV per atom and volumes by 1.9% on average; but in 131 F-rich crystals, r²SCAN+rVV10, mostly without a U, made every volume smaller than the measured one, by 6% on average. Its competing phases and elements may have used any of our builds. Put on one zero, their energies agreed within 0.13 meV per atom in nine of ten, but about one magnetic run in fifty ended in another state."}, "notes": ["A learned potential took the relaxation's first steps, and DFT finished it. No distortion of lower symmetry was looked for, except any that an order of spins or orbitals brings, so the crystal may be unstable against one.", "The values with spin–orbit coupling rest on a further run, with no atom moved and the spins started along c. All the others leave it out.", "The hull is built from a list of measured and predicted phases of these elements, in the same method. Most of those were relaxed by a learned potential and then loosely by DFT, which in a few left the potential's cell as it was.", "In our tests the cohesive energies of 22 transition metals missed by 0.4 eV per atom on average, and a compound carries its elements' errors in proportion.", "A label such as F1 counts that element's sites, in the structure's order.", "The formation energy is relative to fcc Pt, fcc In and F₂ molecules.", "Our list of phases has no other structure of this formula, so none was compared.", "Without a U, the gap in r²SCAN+rVV10 of a compound with moments on an open d shell can be several times too narrow.", "With spin–orbit coupling a gap in r²SCAN+rVV10 is usually too narrow, so it needn't be nearer the real one than the gap without.", "The magnetic orders were compared without spin–orbit coupling, which is strong on Pt, and can change which is lowest.", "r²SCAN+rVV10 can choose the wrong magnetic order, or give one to a crystal that really has none."], "caution": "Some of these results are doubtful; see the notes after them.", "structure": {"cell": {"a": 5.321, "b": 8.147, "c": 5.301, "beta": 105.05}, "sites": [["Pt", "2a", 0, 0, 0], ["In", "2d", 0, 0.5, 0.5], ["F", "4i", 0.2753, 0, 0.7499], ["F", "8j", 0.2235, 0.1581, 0.2435]], "relaxed_in": "r²SCAN+rVV10", "before_relaxation": {"source": "a calculated one from the Alexandria database", "space_group": "C2/m", "cell": {"a": 5.423, "b": 8.779, "c": 5.391, "beta": 104.89}, "sites": [["Pt", "2a", 0, 0, 0], ["In", "2d", 0, 0.5, 0.5], ["F", "4i", 0.2716, 0, 0.7467], ["F", "8j", 0.2255, 0.1484, 0.2394]]}}, "values": {"formation_energy_eV_per_atom": -1.99, "energy_above_hull_meV_per_atom": 133, "cohesive_energy_eV_per_atom": 3.75, "band_gap_eV": 1.45, "gap_is_direct": false, "least_direct_gap_eV": 1.74, "density_g_per_cm3": 6.34, "volume_Å3_per_atom": 13.87, "magnetic_order": "ferromagnetic", "kind_of_order_is_decided_in_this_method": false, "net_moment_μB_per_formula_unit": 1.0, "formation_energy_with_spin_orbit_eV_per_atom": -1.999, "band_gap_with_spin_orbit_eV": 1.31, "dimensions_of_bonding": 2, "is_polar": false, "nearest_neighbours_Å": {"Pt–F": 1.99, "In–F": 2.0}, "neighbours": {"Pt": "6 F (4 at 1.99 and 2 at 2.22 Å)", "In": "6 F (2 at 2.00 and 4 at 2.15 Å) [InF₆ octahedron, angles 73 to 107°]", "F1": "1 In at 2.00 Å and 1 Pt at 2.22 Å (In–F–Pt 176°)", "F2": "1 Pt at 1.99 Å and 1 In at 2.15 Å (Pt–F–In 103°)"}, "shortest_distances_of_other_pairs_Å": {"Pt–In": 3.23}, "lowest_mixture_of_other_formulas": [{"formula": "PtInF7", "space_group": "P2_1/c", "share_of_atoms": 0.844, "formation_energy_eV_per_atom": -2.096, "structure_is_by_analogy": true}, {"formula": "InF3", "space_group": "Pnma", "share_of_atoms": 0.125, "formation_energy_eV_per_atom": -2.841, "structure_is_by_analogy": true}, {"formula": "Pt", "share_of_atoms": 0.031}], "energy_above_that_mixture_meV_per_atom": 133}, "notes_on_the_results": {"notes": ["The lowest orders that were compared lie within 1 meV per magnetic atom of each other, so in this method the crystal would order only below about 10 K, if at all, unless other pairs of spins couple more strongly.", "In a separate calculation of its elastic constants at 0 K, a strain lowered the structure's energy, so it came out mechanically unstable. These values are for it undistorted.", "Through its 6 F, Pt shares edges with 2 In, and corners with 2 In. Through its 6 F, In shares edges with 2 Pt, and corners with 2 Pt.", "The strongest bonds, judged by their lengths, form layers, and the shortest contact between those is F–F at 2.79 Å.", "The InF₃ in the mixture lies 9 meV per atom below a measured form, which is in space group R-3c (COD 1535574).", "The magnetic order is undecided, since the lowest states are too close to rank with confidence.", "The band gap runs from the top of the valence bands at the zone-boundary point k = (0, 1, 0) in the majority spin to the bottom of the conduction bands at a point near k = (0.5, 0, −0.48) in the other. The least direct gap within one spin lies at a point near k = (0.19, 1, 0.29). Here k is in the reciprocal axes of the conventional cell."]}, "run_times": {"relaxation_and_ground_state": ["The learned potential PET-MAD, first guess at the structure, which DFT may not use (8 atoms): 9 s on 4 vCPUs (AMD EPYC).", "r²SCAN+rVV10 single point, 10 runs: from 6 s (8 atoms, 60 k-points, light settings) to 19 s (8 atoms, 192 k-points, spin-polarised, light settings) on 4 vCPUs (Intel Xeon), summing to 2.1 min.", "r²SCAN+rVV10 single point, 5 runs (16 atoms, spin-polarised, light settings): from 7 s (32 k-points) to 10 s (96 k-points) on 16 vCPUs (Intel Xeon), summing to 40 s.", "r²SCAN+rVV10 relaxation, 6 runs (spin-polarised): from 7 s (16 atoms, 48 k-points, 2 steps) to 22 s (16 atoms, 180 k-points, 2 steps) on 16 vCPUs (Intel Xeon), summing to 86 s.", "r²SCAN+rVV10 single point with band energies, 2 runs (8 atoms, 360 k-points, spin-polarised): 13 s (bands at 25 k-points) and 18 s (bands at 151 k-points) on 16 vCPUs (Intel Xeon).", "r²SCAN+rVV10 single point with band energies (8 atoms, 60 k-points, bands at 16 k-points, spin-polarised): 9 s on 4 vCPUs (Intel Xeon).", "r²SCAN+rVV10+SOC single point with band energies, 2 runs (8 atoms, 60 k-points): 17 s (with a search for the band edges over many further k-points) and 18 s (bands at 16 k-points) on 16 vCPUs (Intel Xeon).", "Together these used 61 vCPU-minutes."]}}